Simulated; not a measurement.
{"formula": "Rh", "space_group": "Fm-3m", "property": "relaxed structure and ground state", "method": {"name": "r²SCAN+rVV10", "program": "dft", "in_general": "The crystal is relaxed with density functional theory in a plane-wave PAW code, using r²SCAN+rVV10, with spin. That is r²SCAN, a meta-GGA functional, with the nonlocal rVV10 term for dispersion forces. DFT starts from a learned potential's guess (PET-MAD or PET-OMat) where that lies near the starting structure, and from the starting structure too where the guess goes far. A few collinear magnetic orders are tried wherever a moment survives, and the relaxation keeps the starting symmetry unless such an order lowers it. All this is at 0 K, for perfectly ordered crystals, without zero-point energy, spin–orbit coupling or a Hubbard U."}, "values": {"volume_Å3_per_atom": 13.58, "density_g_per_cm3": 12.58, "formation_energy_eV_per_atom": 0.0, "cohesive_energy_eV_per_atom": 5.82, "band_gap_eV": 0.0, "magnetic_order": "none"}, "structure": {"cell": {"a": 3.788}, "sites": [["Rh", "4a", 0, 0, 0]], "relaxed_in": "r²SCAN+rVV10", "starting_structure": "a measured one from the Crystallography Open Database", "before_relaxation": {"space_group": "Fm-3m", "cell": {"a": 3.803}, "sites": [["Rh", "4a", 0, 0, 0]]}}, "measured": ["Measured at an unlisted temperature: a = 3.803 Å (Wyckoff, Crystal Structures, volume 1, 1963; COD 9008482). The relaxed volume is 1.2% smaller."], "notes_on_the_results": {"notes": ["Relaxed Rh: space group Fm-3m, 1 atom in the primitive cell, 13.58 Å³ per atom, 12.58 g/cm³", "Neighbours: Rh has 12 Rh at 2.68 Å [cuboctahedron].", "Formation energy: 0.000 eV per atom, from fcc Rh (space group Fm-3m).", "Magnetism: no moments. No lower state came from starting with parallel or opposed spins.", "Band gap (r²SCAN+rVV10): none, so it is a metal. The density of states at the Fermi level, averaged over about 0.1 eV, is 1.22 per eV per atom."]}, "run_times": {"this_calculation": ["r²SCAN+rVV10 single point, 5 runs: from 1 s (1 atom, 16×16×16 k-mesh, light settings) to 9 s (2 atoms, 2,048 k-points, spin-polarised, light settings) on 4 vCPUs, summing to 27 s.", "r²SCAN+rVV10 relaxation, 2 runs (1 atom): 6 s (19×19×19 k-mesh, 5 steps) and 6 s (25×25×25 k-mesh, 4 steps) on 4 vCPUs (AMD EPYC).", "r²SCAN+rVV10 single point with band energies (1 atom, 15×15×15 k-mesh, bands at 413 k-points): 2 s on 4 vCPUs (Intel Xeon).", "Together these used 2.7 vCPU-minutes."]}}